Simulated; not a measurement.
{"material": "amorphous SiO₂/largely crystalline HfO₂ with an oxide layer of 50% Al and 50% Ta, at 10.9×10¹⁴ cations/cm²", "family": "thinner and thicker dipole layers between amorphous silica and largely crystalline hafnia", "design": {"dopant": "Ta", "codopant": "Al", "share": 50, "cations": 12}, "added_cations_1e14_per_cm2": {"Al": 5.44, "Ta": 5.44}, "method": "Learned potentials made this structure. NEP89 quenched the two films, and PET-MAD relaxed them, and then, with every mass set to 25 u, melted the middle of the stack at 5000 K, held it at 3200 K for 4.5 ps, cooled it to 1400 K in 9 ps and then to 100 K, and relaxed it. r²SCAN at 500 eV (PAW, Γ point, dipole correction) then relaxed it for up to 12 steps, towards 0.12 eV/Å. Atoms tagged 0 stayed where the potentials put them, and those tagged 2 moved as one body. The undoped stacks' and crystalline oxides' values were calculated beforehand in the DFT code, with the same PAW files. A threshold shift is the vacuum step of a blank, which is the same stack with a layer of HfO₂, less this stack's. The blank's layer has as many cations as this one. What HSE06 adds to the blank is taken from a blank with eight. No cell was tested for whether bonds still join the silica to the hafnia.", "check_against_measurements": "At this dose the method failed its check. With La, Al and Y, mean shifts from the blank were 0.37 V off, where predicting no shift gives 0.29, though the three came out in the measured order. From the stack with no layer, which wasn't the check's zero, they were 0.20 V off. The measured values were interpolated or scaled from other doses, and the other elements and quantities are unchecked at this one. Measured with Al alone, in other stacks: +40 mV for each 10¹⁴/cm² (Suarez-Segovia et al., IEEE Electron Device Letters), and +0.12 V for 0.56 nm of its oxide (Zheng et al., IEEE Transactions on Electron Devices, 2022). Measured with Ta alone, in other stacks: about +0.1 V from a cap of unknown dose (Sato et al., VLSI Symposium 2008).", "limits": "There is no silicon channel, gate metal or fixed charge, and the layer was put at the interface by hand. The potentials have no explicit long-range electrostatics. PET-MAD's energies favour large dipoles more than r²SCAN's do, so it probably exaggerates differences between layers. The slab's free faces can set its gap. The melt's height is fixed by an assumed volume for each oxide, which the added thickness mostly repeats.", "note": "This is one small glass. Its step scatters from glass to glass by 0.6 to 1.2 V, depending on the layer, so only the mean of many is a prediction. A state's shares are as the DFT code divides it among the atoms, and another division would give other shares.", "zero_of_the_shifts": "The blank only adds HfO₂ to HfO₂, which should shift nothing, yet its vacuum step lies 0.41 ± 0.05 V from that of the stack with no layer, for an unknown cause. So the zero of these shifts is unsure by about that much, and those from the blank were mostly more negative than the measured ones.", "threshold_shift_of_all_cells_V": {"mean": 0.024, "standard_error": 0.073, "cells": 128, "mean_from_the_stack_with_no_layer": 0.434}, "r2SCAN": {"vacuum_step_hafnia_less_silica_eV": -0.726, "slab_gap_eV": 3.407, "highest_filled_state_shares": {"Si": 0.0, "O": 0.94, "Hf": 0.06, "Ta": 0.0, "Al": 0.0}, "lowest_empty_state_shares": {"Si": 0.48, "O": 0.52, "Hf": 0.0, "Ta": 0.0, "Al": 0.0}, "threshold_shift_V": -1.389, "largest_force_left_eV_per_angstrom": 0.112, "dopants": {"Al": {"effective_coordination_number": 4.24, "oxygen_bond_angstrom": 1.794, "share_of_its_oxygens_on_Si": 0.33, "share_of_its_oxygens_on_Hf": 0.33}, "Ta": {"effective_coordination_number": 5.07, "oxygen_bond_angstrom": 1.954, "share_of_its_oxygens_on_Si": 0.25, "share_of_its_oxygens_on_Hf": 0.32}}, "Si_O_Si_bridges": 41, "oxygens_on_one_Si": 13, "O_O_bonds": 0}, "structure_from_the_learned_potentials": {"cell_angstrom": [10.5, 10.5, 31.0], "elements": "Si O Si O Si O Si Si O O O Si O Si O O O Si O O O O Si O Si O O O O Si O O O O O O Si Si Si Si Si O O O O O Si O O O O O O O O O Si O O O Si Si O O O Si O Si O O Si Si O O Hf Hf O O Hf O Hf O O O O Hf Hf O Hf O Hf O O Hf O O O O O Hf O Hf O O O O Hf O O O O Hf O O Hf O O Hf Hf O O Hf O Hf Hf O Hf O O O Hf O O O Hf O O O O O O Hf Hf O O Ta Ta O O O O Al O Al O Al O O Al O Ta O O O O Ta O O O O O Ta O O Al O Al O Ta O", "tags": "010100001111110111111101100110010010111010000111100000100001010011010010121221122121122112221112211121211111221211112211122212121221221222121222111111111111111111111111111111111111", "positions_angstrom": [[3.743, 9.258, 7.543], [5.222, 3.267, 14.346], [0.996, 9.025, 6.701], [2.575, 3.438, 9.904], [5.669, 6.847, 7.709], [3.729, 0.395, 7.756], [1.188, 6.043, 6.382], [9.689, 3.949, 6.15], [7.829, 0.181, 15.266], [2.511, 7.871, 12.915], [9.163, 4.549, 12.123], [8.727, 1.24, 9.587], [1.401, 7.42, 10.511], [1.584, 4.137, 11.055], [6.398, 7.084, 9.134], [4.244, 4.606, 16.487], [10.438, 0.681, 12.613], [5.568, 3.912, 15.827], [0.32, 4.562, 10.145], [7.456, 8.951, 13.257], [4.661, 3.366, 11.593], [1.377, 3.04, 12.162], [3.985, 4.706, 6.503], [8.737, 2.596, 10.458], [9.653, 5.429, 13.381], [5.349, 4.508, 5.577], [6.988, 3.467, 7.411], [7.196, 4.809, 10.399], [9.028, 10.463, 10.508], [10.188, 5.199, 8.816], [9.614, 4.097, 7.778], [1.119, 2.192, 14.858], [8.946, 6.193, 9.101], [3.477, 3.138, 6.742], [0.463, 6.234, 12.882], [4.702, 2.614, 8.823], [5.661, 3.853, 12.89], [8.45, 7.943, 12.527], [4.083, 3.149, 10.166], [4.295, 1.884, 7.439], [8.044, 3.747, 11.331], [2.595, 9.152, 6.394], [4.532, 5.652, 7.754], [8.241, 4.316, 5.445], [0.747, 9.041, 8.312], [2.45, 5.4, 11.6], [1.71, 6.813, 12.012], [7.809, 7.331, 11.19], [9.601, 6.809, 17.12], [8.18, 1.117, 6.407], [0.695, 7.567, 6.035], [9.844, 1.242, 8.416], [0.072, 10.287, 6.213], [0.232, 5.026, 5.564], [1.199, 9.931, 10.654], [2.716, 5.594, 5.978], [6.854, 4.629, 6.26], [5.634, 1.477, 6.626], [7.288, 1.22, 8.818], [7.013, 3.114, 12.406], [9.772, 1.103, 6.765], [8.682, 0.676, 16.539], [5.046, 8.304, 7.206], [3.22, 8.6, 8.936], [8.532, 6.638, 13.549], [7.582, 6.346, 9.962], [6.85, 6.189, 6.769], [1.693, 8.747, 9.621], [0.929, 5.877, 7.993], [10.278, 2.436, 5.966], [10.28, 10.073, 11.494], [7.044, 1.832, 7.322], [7.098, 7.498, 15.556], [2.994, 3.051, 23.542], [2.095, 0.591, 19.046], [1.746, 6.542, 25.129], [5.849, 4.797, 25.552], [7.072, 5.016, 21.357], [0.865, 9.815, 21.633], [0.599, 4.793, 25.555], [1.746, 3.045, 25.128], [4.599, 6.59, 19.908], [8.244, 3.044, 23.543], [4.447, 1.889, 21.794], [9.954, 0.979, 21.836], [9.657, 8.293, 24.024], [6.996, 3.045, 25.129], [4.141, 7.248, 16.964], [3.195, 3.457, 20.993], [0.601, 8.293, 25.549], [4.408, 8.297, 24.024], [5.523, 10.046, 23.739], [4.72, 4.567, 21.885], [0.509, 5.591, 18.077], [6.15, 2.772, 19.457], [0.601, 1.295, 25.552], [8.243, 6.548, 23.542], [8.326, 9.752, 19.505], [3.128, 9.715, 15.721], [3.166, 8.025, 20.158], [3.042, 4.798, 25.501], [6.455, 3.112, 21.528], [0.272, 6.541, 23.739], [4.027, 1.222, 19.243], [4.445, 8.419, 21.781], [2.774, 10.105, 20.837], [5.903, 6.534, 21.502], [9.758, 8.589, 21.923], [0.274, 3.045, 23.738], [2.992, 10.044, 23.541], [9.156, 2.216, 16.362], [9.658, 4.793, 24.026], [1.645, 7.851, 21.404], [8.208, 2.92, 20.496], [8.034, 9.772, 21.46], [1.649, 2.114, 20.452], [8.293, 1.298, 25.5], [1.744, 10.043, 25.126], [9.628, 8.636, 18.478], [2.064, 4.952, 21.458], [3.811, 3.914, 19.055], [9.658, 1.296, 24.025], [5.85, 1.295, 25.554], [6.994, 6.546, 25.127], [4.842, 0.052, 20.933], [3.043, 8.295, 25.499], [0.472, 6.079, 21.238], [3.042, 1.297, 25.494], [0.262, 4.571, 19.713], [8.29, 4.796, 25.497], [4.408, 4.796, 24.025], [9.805, 4.648, 21.98], [8.293, 8.296, 25.501], [8.242, 10.047, 23.543], [10.199, 2.892, 20.777], [5.522, 3.046, 23.74], [2.993, 6.546, 23.542], [5.851, 8.298, 25.551], [4.225, 9.7, 11.693], [0.27, 10.044, 23.739], [10.326, 7.08, 19.568], [4.41, 1.295, 24.023], [6.996, 10.046, 25.13], [5.522, 6.547, 23.737], [6.135, 5.815, 18.068], [7.983, 2.798, 18.49], [7.646, 6.333, 17.053], [5.728, 5.446, 12.98], [0.503, 9.869, 19.637], [5.186, 0.024, 14.157], [2.344, 6.369, 18.679], [4.772, 2.533, 18.231], [5.737, 9.538, 16.783], [4.039, 8.972, 17.033], [6.17, 2.997, 17.024], [1.232, 1.646, 13.156], [5.581, 9.535, 19.476], [3.005, 9.223, 18.461], [6.171, 6.521, 14.303], [9.649, 9.959, 16.961], [2.582, 1.042, 15.722], [3.878, 1.934, 16.653], [9.773, 4.504, 14.655], [6.704, 0.807, 21.517], [8.388, 4.552, 17.833], [4.186, 5.748, 18.049], [7.547, 0.863, 17.772], [5.094, 7.98, 14.118], [0.873, 4.161, 16.867], [2.579, 0.562, 13.655], [7.045, 8.126, 21.533], [3.735, 9.361, 13.312], [1.471, 0.871, 17.182], [9.747, 2.236, 18.89], [6.832, 9.659, 18.29], [6.617, 5.161, 15.51], [10.446, 3.28, 15.709], [7.627, 8.009, 18.04], [6.47, 9.433, 14.851], [9.858, 8.648, 12.168]]}, "structure_after_r2SCAN": {"cell_angstrom": [10.5, 10.5, 31.0], "elements": "Si O Si O Si O Si Si O O O Si O Si O O O Si O O O O Si O Si O O O O Si O O O O O O Si Si Si Si Si O O O O O Si O O O O O O O O O Si O O O Si Si O O O Si O Si O O Si Si O O Hf Hf O O Hf O Hf O O O O Hf Hf O Hf O Hf O O Hf O O O O O Hf O Hf O O O O Hf O O O O Hf O O Hf O O Hf Hf O O Hf O Hf Hf O Hf O O O Hf O O O Hf O O O O O O Hf Hf O O Ta Ta O O O O Al O Al O Al O O Al O Ta O O O O Ta O O O O O Ta O O Al O Al O Ta O", "tags": "010100001111110111111101100110010010111010000111100000100001010011010010121221122121122112221112211121211111221211112211122212121221221222121222111111111111111111111111111111111111", "positions_angstrom": [[3.743, 9.258, 7.543], [5.112, 3.329, 14.302], [0.996, 9.025, 6.701], [2.632, 3.639, 9.811], [5.669, 6.847, 7.709], [3.729, 0.395, 7.756], [1.188, 6.043, 6.382], [9.689, 3.949, 6.15], [7.735, 0.237, 15.186], [2.427, 7.972, 12.903], [9.146, 4.584, 12.126], [8.718, 1.266, 9.586], [1.362, 7.456, 10.496], [1.638, 4.247, 11.008], [6.398, 7.084, 9.134], [4.078, 4.705, 16.381], [10.404, 0.79, 12.532], [5.41, 3.998, 15.779], [0.32, 4.612, 10.161], [7.397, 8.999, 13.179], [4.65, 3.405, 11.568], [1.469, 3.094, 12.059], [3.985, 4.706, 6.503], [8.713, 2.622, 10.462], [9.645, 5.497, 13.359], [5.349, 4.508, 5.577], [6.988, 3.467, 7.411], [7.183, 4.839, 10.413], [9.006, 10.472, 10.485], [10.188, 5.199, 8.816], [9.614, 4.097, 7.778], [1.074, 2.312, 14.754], [8.946, 6.193, 9.101], [3.477, 3.138, 6.742], [0.478, 6.238, 12.839], [4.702, 2.614, 8.823], [5.619, 3.912, 12.869], [8.447, 8.006, 12.513], [4.1, 3.23, 10.13], [4.295, 1.884, 7.439], [8.025, 3.775, 11.348], [2.595, 9.152, 6.394], [4.532, 5.652, 7.754], [8.241, 4.316, 5.445], [0.747, 9.041, 8.312], [2.495, 5.498, 11.586], [1.698, 6.876, 11.996], [7.849, 7.374, 11.163], [9.414, 6.886, 17.015], [8.18, 1.117, 6.407], [0.695, 7.567, 6.035], [9.844, 1.242, 8.416], [0.072, 10.287, 6.213], [0.232, 5.026, 5.564], [1.185, 9.973, 10.632], [2.716, 5.594, 5.978], [6.854, 4.629, 6.26], [5.634, 1.477, 6.626], [7.288, 1.22, 8.818], [6.989, 3.174, 12.436], [9.772, 1.103, 6.765], [8.568, 0.778, 16.46], [5.046, 8.304, 7.206], [3.22, 8.6, 8.936], [8.581, 6.732, 13.537], [7.59, 6.366, 9.966], [6.85, 6.189, 6.769], [1.694, 8.777, 9.622], [0.929, 5.877, 7.993], [10.278, 2.436, 5.966], [10.265, 10.126, 11.469], [7.044, 1.832, 7.322], [6.945, 7.571, 15.452], [2.627, 3.117, 23.422], [1.849, 0.657, 18.958], [1.379, 6.608, 25.008], [5.482, 4.863, 25.432], [6.774, 5.105, 21.27], [0.624, 9.868, 21.565], [0.232, 4.859, 25.434], [1.379, 3.111, 25.008], [4.381, 6.701, 19.794], [7.877, 3.11, 23.422], [4.121, 1.92, 21.722], [9.624, 1.027, 21.718], [9.29, 8.359, 23.904], [6.629, 3.111, 25.009], [3.963, 7.333, 16.864], [2.932, 3.504, 20.87], [0.234, 8.359, 25.428], [4.041, 8.363, 23.904], [5.156, 10.112, 23.618], [4.417, 4.626, 21.771], [0.298, 5.663, 17.996], [5.899, 2.839, 19.404], [0.234, 1.361, 25.431], [7.876, 6.614, 23.422], [8.12, 9.854, 19.381], [3.033, 9.808, 15.612], [2.886, 8.089, 20.036], [2.675, 4.864, 25.38], [6.192, 3.208, 21.477], [-0.095, 6.607, 23.618], [3.756, 1.347, 19.188], [4.163, 8.462, 21.675], [2.53, 10.151, 20.726], [5.646, 6.653, 21.422], [9.478, 8.667, 21.81], [-0.093, 3.111, 23.618], [2.625, 10.11, 23.42], [9.089, 2.271, 16.2], [9.292, 4.859, 23.905], [1.377, 7.919, 21.308], [7.953, 3.024, 20.428], [7.794, 9.899, 21.328], [1.37, 2.157, 20.372], [7.926, 1.364, 25.38], [1.378, 10.109, 25.005], [9.43, 8.715, 18.39], [1.764, 4.961, 21.37], [3.581, 4.019, 18.938], [9.292, 1.362, 23.904], [5.483, 1.361, 25.434], [6.627, 6.612, 25.007], [4.599, 0.116, 20.841], [2.676, 8.361, 25.379], [0.206, 6.146, 21.16], [2.675, 1.363, 25.373], [0.004, 4.649, 19.623], [7.923, 4.862, 25.377], [4.041, 4.862, 23.905], [9.504, 4.729, 21.874], [7.926, 8.362, 25.38], [7.875, 10.113, 23.423], [9.946, 2.979, 20.7], [5.155, 3.112, 23.62], [2.626, 6.612, 23.422], [5.484, 8.364, 25.431], [4.081, 9.77, 11.561], [-0.097, 10.11, 23.618], [10.101, 7.151, 19.475], [4.043, 1.361, 23.902], [6.629, 10.112, 25.009], [5.155, 6.613, 23.617], [5.942, 5.896, 18.0], [7.728, 2.9, 18.448], [7.461, 6.408, 16.985], [5.663, 5.508, 12.935], [0.282, 9.923, 19.555], [5.139, 0.1, 13.998], [2.133, 6.466, 18.589], [4.55, 2.624, 18.171], [5.593, 9.616, 16.666], [3.891, 9.054, 16.951], [6.001, 3.097, 16.987], [1.2, 1.748, 13.07], [5.378, 9.702, 19.338], [2.81, 9.316, 18.345], [5.965, 6.6, 14.272], [9.512, 10.048, 16.902], [2.474, 1.126, 15.642], [3.767, 2.003, 16.578], [9.752, 4.601, 14.647], [6.44, 0.913, 21.422], [8.204, 4.642, 17.769], [3.987, 5.841, 17.969], [7.389, 0.978, 17.647], [4.967, 8.073, 14.018], [0.762, 4.192, 16.874], [2.524, 0.66, 13.558], [6.775, 8.258, 21.392], [3.65, 9.479, 13.206], [1.326, 0.954, 17.066], [9.487, 2.315, 18.815], [6.658, 9.771, 18.182], [6.466, 5.243, 15.463], [10.391, 3.337, 15.658], [7.433, 8.098, 17.939], [6.389, 9.503, 14.763], [9.862, 8.722, 12.187]]}, "run_times": ["melt and quench of 2 cells with the learned potential PET-MAD, 64 runs (180 atoms): 3,320 to 6,117 s each on 4 vCPUs (AMD EPYC, Intel Xeon).", "r²SCAN relaxation, 128 runs (180 atoms): 128 to 906 s each on 16 vCPUs (AMD EPYC, Intel Xeon).", "HSE06 single point, 4 runs (180 atoms): 454 to 671 s each on 16 vCPUs (AMD EPYC)."]}